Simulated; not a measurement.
{"formula": "Fr2NaYbF6", "space_group": "Fm-3m", "property": "Bader charges", "method": {"name": "r²SCAN, with Bader's analysis of the density", "program": "our DFT code", "known_error": "In our tests on over 100 crystals, our DFT code's and VASP's mean charges of an element differed by 0.01 e in the median, and by about 0.3 e at most, in perchlorates, where our DFT code's match a calculation with all the electrons."}, "notes": ["A Bader charge is not an oxidation state: in a salt it's usually smaller, and in an alloy it also counts how the atoms share the space.", "Our own script averages the atoms' charges, and gives any maximum of the density on a bond between two like atoms of a non-metal or metalloid to those atoms.", "The values leave out spin–orbit coupling.", "The remaining notes are on the crystal's structure and ground state.", "Nearly all the compounds of Fr from which the hull is built are copies of like elements' compounds, so a missing competing phase is likelier than usual.", "r²SCAN binds trivalent Yb too weakly, by about 0.6 eV for each Yb atom beyond its usual error, and divalent YbCl₂ by 0.4, in our tests against measurement. It also puts Yb's filled 4f levels too high, which narrows the gap of a compound of divalent Yb or closes it.", "Beside the open 4f shell of trivalent Ce, Eu or Yb, the gap in r²SCAN usually opens at the 4f levels, and was 4 to 8 times too narrow in our tests on five oxides.", "With spin–orbit coupling a gap in r²SCAN is usually too narrow, so it needn't be nearer the real one than the gap without.", "r²SCAN can choose the wrong magnetic order, or give one to a crystal that really has none."], "caution": "The crystal's structure or ground state is in some doubt; see the notes after the results.", "values": {"mean_charges_e": {"Fr": 0.93, "Na": 0.91, "Yb": 2.29, "F": -0.84}, "mean_basin_volumes_Å3": {"Fr": 35.6, "Na": 8.8, "Yb": 11.9, "F": 16.1}}, "structure": {"cell": {"a": 9.098}, "sites": [["Fr", "8c", 0.25, 0.25, 0.25], ["Na", "4a", 0, 0, 0], ["Yb", "4b", 0.5, 0.5, 0.5], ["F", "24e", 0.2633, 0, 0]], "relaxed_in": "r²SCAN", "starting_structure": "a guess, made by putting other elements into another crystal's structure, with its cell estimated from like compounds, by learned potentials and a fit to DFT's volumes"}, "ground_state": {"method": "r²SCAN", "program": "our DFT code", "energy_above_hull_meV_per_atom": 0, "magnetic_order": "ferromagnetic", "kind_of_order_is_decided_in_this_method": false}, "notes_on_the_results": {"notes": ["The remaining notes are on the crystal's structure and ground state.", "A distortion to a lower symmetry strains the crystal by up to 0.2% and shifts atoms by up to 0.01 Å, which is averaged out in the structure that is given."]}, "run_times": {"this_property": ["Our DFT code, r²SCAN single point with Bader charges (10 atoms, 6×6×6 k-mesh, spin-polarised): 48 s on 4 vCPUs (Intel Xeon)."]}}